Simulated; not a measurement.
{"formula": "ZrCrGe", "space_group": "Pnma", "property": "magnetic ordering temperature, exchange couplings and magnons", "method": {"name": "r²SCAN linear response, with a classical Monte Carlo", "program": "The DFT code and UppASD 6.0.2"}, "notes": ["The spins are turned slightly, with all the electrons free to relax, and the energy is mapped on E = −Σ J e·e over pairs of unit vectors, so a positive J favours parallel spins.", "The Curie–Weiss temperature is much rougher than an ordering temperature, and can have the wrong sign where couplings compete.", "A coupling's neighbours are the number of such pairs that an atom of its first site has, on average.", "The remaining notes are on the crystal's structure and ground state.", "r²SCAN puts the magnetic metals Cr, Fe and Co too low in energy beside many of their compounds, so one that has been made can seem unstable, most of all where that element is among its competing phases.", "r²SCAN can give a metal moments that are too large, or that the real one lacks, and can choose the wrong order.", "r²SCAN's large moments on Cr made several metals' volumes over 5% too large in our tests."], "caution": "Some of these results are doubtful; see the notes after them.", "values": {"neel_temperature_K": 914, "mean_field_temperature_K": 1510, "curie_weiss_temperature_K": -1390, "model_keeps_the_order": true, "magnon_bandwidth_meV": 312, "fastest_magnon_speed_km_per_s": 93, "slowest_magnon_speed_km_per_s": 66, "mean_spins_with_what_they_induce_μB": {"Cr": 2.79}, "chief_couplings": [{"pair": "Cr–Cr", "distance_Å": 2.75, "neighbours": 2, "spins": "opposed", "J_meV": -151.7}, {"pair": "Cr–Cr", "distance_Å": 3.79, "neighbours": 2, "spins": "parallel", "J_meV": -14.0}, {"pair": "Cr–Cr", "distance_Å": 4.73, "neighbours": 4, "spins": "opposed", "J_meV": -10.3}, {"pair": "Cr–Cr", "distance_Å": 5.45, "neighbours": 2, "spins": "opposed", "J_meV": -9.3}, {"pair": "Cr–Cr", "distance_Å": 5.95, "neighbours": 4, "spins": "parallel", "J_meV": 12.3}, {"pair": "Cr–Cr", "distance_Å": 7.15, "neighbours": 4, "spins": "opposed", "J_meV": -8.0}]}, "structure": {"cell": {"a": 6.789, "b": 3.791, "c": 8.035}, "sites": [["Zr", "4c", 0.0346, 0.25, 0.1706], ["Cr", "4c", 0.1296, 0.25, 0.5575], ["Ge", "4c", 0.2591, 0.25, 0.8627]], "relaxed_in": "r²SCAN", "starting_structure": "a calculated one from the Alexandria database"}, "ground_state": {"method": "r²SCAN", "program": "dft", "energy_above_hull_meV_per_atom": 22, "magnetic_order": "antiferromagnetic"}, "notes_on_the_results": {"notes": ["In this calculation it is a metal. The moment on Zr (0.21 μB) counts as induced, and not as a spin. Induced moments are by Hirshfeld's partitioning.", "All of one atom's couplings add up to: Cr +390 meV. In such a sum each counts as positive where it favours this order. The model fades them out between 12 and 24 Å, and each sum is of the faded ones, though the chief couplings are given whole. In the model, parallel spins lie 374 meV per spin above this order, with the structure held.", "In the model this order is stable against every small turn, so no spiral, canting or other order lies lower.", "The magnons are from linear spin-wave theory without anisotropy. The higher magnons would be broadened by the electrons' spin flips.", "The response is on a k-mesh of 500 points, with a smearing of 0.1 eV.", "A metal's distant couplings converge slowly. In our test on 142 metals of up to 16 atoms, by the force theorem, a k-mesh 1.5 times as fine, with the couplings faded out by 36 Å, changed the mean-field temperature by a median 1%. It changed those stiffnesses and magnon speeds that we would give as values by a median 3%, and one in ten by over 14%, and it reversed the order's stability against small turns in 9 of the metals.", "The remaining notes are on the crystal's structure and ground state.", "The crystal lies 22 meV per atom above another structure of this formula, one built by analogy with a form of ZrVGe, in space group I4/mmm."]}, "run_times": {"this_property": ["r²SCAN single point (12 atoms, 72 k-points, spin-polarised, light settings): 18 s on 4 vCPUs (AMD EPYC).", "r²SCAN single point with exchange couplings (12 atoms, 500 k-points, spin-polarised): 9.5 min on 16 vCPUs (Intel Xeon).", "UppASD, classical Heisenberg Monte Carlo temperature scan with the model's ground state and spin waves (4 spins and 2,220 couplings per cell, supercells of some thousands of spins): 6.3 min on 4 vCPUs (AMD EPYC).", "Together these used 3.0 vCPU-hours."]}}